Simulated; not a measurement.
{"formula": "WPt9Zn2", "space_group": "P4/mmm", "property": "Bader charges", "method": {"name": "r²SCAN, with Bader's analysis of the density", "program": "our DFT code", "known_error": "In our tests on over 100 crystals, our DFT code's and VASP's mean charges of an element differed by 0.01 e in the median, and by about 0.3 e at most, in perchlorates, where our DFT code's match a calculation with all the electrons."}, "notes": ["Sites are numbered by element in the order of the structure's list, and are given only where an element's atoms differ by 0.05 e or more.", "A Bader charge is not an oxidation state: in a salt it's usually smaller, and in an alloy it also counts how the atoms share the space.", "Our own script averages the atoms' charges, and gives any maximum of the density on a bond between two like atoms of a non-metal or metalloid to those atoms.", "Electrons between the atoms, as in an electride, count as an atom's unless the density has a maximum there.", "The values leave out spin–orbit coupling."], "structure": {"cell": {"a": 3.92, "c": 11.671}, "sites": [["W", "1a", 0, 0, 0], ["Pt", "1c", 0.5, 0.5, 0], ["Pt", "2e", 0, 0.5, 0.5], ["Pt", "2h", 0.5, 0.5, 0.333], ["Pt", "4i", 0, 0.5, 0.164], ["Zn", "2g", 0, 0, 0.3405]], "relaxed_in": "r²SCAN", "starting_structure": "a calculated one from the Alexandria database"}, "values": {"mean_charges_e": {"W": 1.46, "Pt": -0.33, "Zn": 0.77}, "charges_of_unlike_sites_e": {"Pt1": -0.41, "Pt2": -0.29, "Pt3": -0.29, "Pt4": -0.36}, "mean_basin_volumes_Å3": {"W": 12.3, "Pt": 16.3, "Zn": 10.0}}, "ground_state": {"method": "r²SCAN", "program": "our DFT code", "energy_above_hull_meV_per_atom": 0, "magnetic_order": "none"}, "run_times": {"this_property": ["Our DFT code, r²SCAN single point with Bader charges (12 atoms, 486 k-points): 36 s on 4 vCPUs (AMD EPYC)."]}}